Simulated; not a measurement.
{"formula": "CaIr4In2Sn4", "space_group": "I-42m", "property": "plasma frequency and Fermi velocity", "method": {"name": "r²SCAN", "program": "The DFT code and BoltzTraP2 26.3.1", "known_error": "In our tests on 28 metals, its plasma frequencies missed the measured ones by 13% in the median and were mostly too high, most of all in the magnets Fe and FeSn, at 1.7 and 2.6 times the measured."}, "notes": ["BoltzTraP2 interpolated the bands from 219 irreducible k-points. The sums over the Fermi surface are at 300 K, without spin–orbit coupling. The plasma frequency is Drude's, unscreened. All electrons are taken to have one mean free path λ, which isn't calculated. Correlations that make electrons heavier are left out."], "caution": "Some of these results are doubtful; see the notes after them.", "structure": {"cell": {"a": 6.998, "c": 9.658}, "sites": [["Ca", "2a", 0, 0, 0], ["Ir", "8i", 0.17, 0.17, 0.417], ["In", "4c", 0, 0.5, 0], ["Sn", "8i", 0.1766, 0.1766, 0.7029]], "relaxed_in": "r²SCAN", "starting_structure": "a calculated one, made by putting other elements into a structure from the Materials Project or the Crystallography Open Database and relaxing it with the learned potential PET-OMat"}, "values": {"plasma_frequency_eV": 0.37, "rms_fermi_velocity_1e5_m_per_s": 1.6, "resistivity_times_mean_free_path_1e-16_ohm_m2": 666, "lowest_plasma_frequency_eV": 0.34, "highest_plasma_frequency_eV": 0.4, "resistivity_times_mean_free_path_along_best_axis_1e-16_ohm_m2": 494, "resistivity_times_mean_free_path_along_worst_axis_1e-16_ohm_m2": 806}, "ground_state": {"method": "r²SCAN", "program": "dft", "energy_above_hull_meV_per_atom": 0, "magnetic_order": "none"}, "notes_on_the_results": {"notes": ["The plasma frequency is 0.34 eV in the ab plane and 0.40 along c, with a root mean square of 0.37. On their own k-mesh, these sums have 0.043 states per eV and atom at the Fermi level.", "The resistivity times λ is 806 × 10⁻¹⁶ Ω m² in the ab plane and 494 along c, with a harmonic mean of 666.", "In this method it has few carriers, whose number rests on a slight overlap of the bands, so these figures are only rough.", "The remaining notes are on the crystal's structure and ground state.", "The ground state's bands, in r²SCAN, touch or overlap only slightly, and that functional can close a real gap.", "Spin–orbit coupling takes the ground state's density of states at the Fermi level from 0.06 to 0.11 per eV per atom."]}, "run_times": {"this_property": ["r²SCAN single point with band energies, 5 runs (11 atoms, 192 k-points): from 23 s (bands at 40 k-points) to 1.8 min (bands at 320 k-points) on 4 vCPUs, summing to 4.8 min.", "BoltzTraP2, band interpolation and Boltzmann transport, 3 runs (11 atoms, 5 bands): from 2 s (40 irreducible k-points) to 3 s (219 irreducible k-points) on 4 vCPUs (AMD EPYC), summing to 8 s.", "Together these used 20 vCPU-minutes."]}}